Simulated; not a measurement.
{"film": "Rh", "face": "Rh(111)", "precursor": "Rh(hfac)(CO)2", "co_reactants": ["CH3CH(CH3)OH"], "abbreviations": {"Hhfac": "hexafluoroacetylacetone (enol), C5H2O2F6", "hfac": "hexafluoroacetylacetonate, C5HO2F6"}, "about": "A calculated cycle of thermal atomic layer deposition (ALD), in growth on one face of the film itself, so it says nothing of nucleation on another material. Its values are calculated, and use a measurement only where they say so. The precursor and the process may never have been tried, and volatility wasn't calculated. * marks an adsorbed species, (g) a gas and (s) a solid. Formulas show which atoms are joined, and no multiple bonds.", "caveat": "In rev-vdW-DF2's tests of this slab with Cl, CO and an adatom, a finer k-mesh than the energies' moved an energy of adsorption by up to 0.01 eV (0.6%), a wider cell (where the site was the same) by 0.04 eV (2.1%), and more held layers by 0.06 eV (3.0%), where the percentages are of those energies' mean size. The clean slab has no moment in rev-vdW-DF2, but r²SCAN+rVV10 has a magnetic state that is 3 meV an atom lower, which isn't used.", "series": ["Thermal ALD on Rh(111) with CH3CH(CH3)OH, in which the metal's precursor changes", "Thermal ALD on Rh(111) from Rh(hfac)(CO)2, in which the co-reactant changes", "Thermal ALD from Rh(hfac)(CO)2 and CH3CH(CH3)OH, in which the film or its face changes"], "conditions": "Rh(hfac)(CO)2 at 10 Pa for 2 s, then CH3CH(CH3)OH at 100 Pa for 10 s, each followed by 5 s in vacuum.", "method": {"slab": "The slab was cut from the crystal at rev-vdW-DF2's lattice (a = 3.811 Å), and is 6.6 Å thick, with its lowest 50% of atoms held.", "dft": "Plane-wave PAW DFT in our DFT code. Each adsorbed fragment and each step was calculated alone on a slab about 11 to 14 Å wide. Learned potentials proposed poses and paths, and rev-vdW-DF2 gave the structures and the adsorbates' harmonic vibrations. r²SCAN+rVV10, optB88-vdW and RPBE are single points on those. optB88-vdW is close kin to rev-vdW-DF2, so their agreement shows little. RPBE has no dispersion, and can leave a molecule unbound on those structures, which acts as a false barrier to its landing, so its kinetics means little for bulky precursors.", "network": "The steps were listed by rule: the loss of each ligand, the scissions of small fragments, chosen transfers of H and of ligands, and the ways to volatile products. A step outside that list may be faster. A metal complex or silane that any of our cycles doses is taken only in the pose in which it lands, even where a step makes it on the face. Some have a form that is lower by 0.2 to about 2 eV, so such a step can be far too slow. A larger ligand breaks down only by the one or two routes that a rough search with the learned potential PET-MAD found easiest, and takes H in one order. That choice matters: for one Ru precursor, adding other cycles' carbon fragments cut the growth 7 to 600 times, and the precursor's own deposition thousands of times.", "rates": "Harmonic transition-state theory, on the adsorbates' own modes less a saddle's lowest, with those under 50 cm⁻¹ raised to that, and ideal gases with their full entropy. There's no tunnelling, and equivalent paths count once. Diffusion and a molecule's landing in its adsorbed state are assumed to have no barrier. An atom joins or leaves a solid, with no barrier, as a bare adatom. On a flat face a lone one usually lies well above the solid, so the last ligand may leave more easily at a real step or island. A metal atom can also do so with one of the face's O, as at a kink, and in a further run with one halogen. Either can give etching, which may or may not be real. Where DFT's layers of a compound film's own elements, or of Al or Zn, gather into islands, atoms also pass straight between those and the solids, which can speed etching as well as growth, though a step's values are a lone adatom's. Other atoms first have to leave theirs.", "simulation": "Our own mean-field rate equations, with 15 sites a nm² and nothing fitted to measurements, ran from the clean face for up to 100 cycles. Residues can go on building up for thousands, so even a growth that isn't marked as still changing may later fall, or stop. By-products never return, one with a metal, Si or B but no C or H leaves no faster than its vapour pressure in that functional allows (where it isn't also a reactant, and the calculated solids and 100 Pa of O2 can make it up; RPBE's is often many powers of ten above the others', and can give false etching), and the face keeps its structure. In a cycle, residues stay on top and block the face, and a solid that their chemical potentials favour is only noted. The precursor was also run by itself, on the steps that all its cycles on this face share, and once more with its metal's carbides, nitrides, oxides and phosphides free to grow and one atomic layer of the film within reach. Any carbon of its own can also become graphite, with no barrier, in a third such run, and in no other. In those three its own O, and its N except on a nitride, are crowded as its other fragments are. No other solid has a surface of its own, so the model can miss the growth of an oxide that ends a real window. The cycles ended sooner only where they repeated exactly, or were very slow to integrate. Any others are marked as still changing if their deposit varied by over 5% plus 0.005 atoms a nm² in the last 30, unless they swing. A swing's mean can depend on the time steps. Bare foreign adatoms that are under 1e-20 a site name no solid, unless the face also holds islands of them, or bare carbon chains.", "crowding": "A fragment's binding weakens as in DFT's layers of it, or of one with the same two or more atoms other than H, and steeply beyond the densest, which a small cell can make too sharp for a large ligand. Any other, and NH3, is raised by the layer's spreading pressure times its van der Waals footprint, and if it's volatile by at most its binding. Any attraction in DFT's layers is left out, unless single atoms gather into islands. A gas with a calculated vapour pressure counts as volatile above 1e-4 Pa, a sharp switch that can itself start or stop the growth. Only this cycle's own layers lend their curves, so another cycle on this face may crowd the same fragment differently. A molecule that may lie on top of the layer takes almost no room, so one that evaporates slowly can pile up past a layer. A metal complex's saddle is raised as its reactants are, and any other by the mean of its two sides. There are no hydrogen bonds between unlike species, so NH3 and H2O are hindered too much. In 5678 of our rev-vdW-DF2 calculations of a fragment or a saddle in a layer of another, made after this rule was chosen, the mean rise was 0.52 eV, and 0.80 eV by this rule, whose mean error was 0.50 eV (77% of the rises' mean size). 40% of those layers were of O, CO, Cl or F, and 75% on pure metals. A full layer can jam, since a step's products need their whole size in it, which can give a false lack of growth. Growth can be very sensitive to those sizes: making one residue 7% smaller cut one cycle's a hundredfold, and giving fragments that differ only in H their own sizes, in place of one, moved some onsets by over 200 K, in several functionals alike. The model also assumes that H crowds only H, that bare metal atoms crowd only each other, that a co-reactant's own O, N, halogen, Si, B, Al or Zn species crowd only each other (but for O beside a halide or oxide precursor), and that all the rest crowd each other. In DFT's layers those groups do crowd each other. The assumption stands in for a real layer's defects and for reactions on top of it, so the groups' amounts can add up to more than a real face holds. One further run has a single group. Where a layer was calculated in two cells, and its lone fragment binds more strongly in the wider one than in the narrower, that gain is left out, as is any smaller repulsion."}, "checks_against_measurements": ["This model missed our pass mark against published processes (70% of each outcome right, and temperatures within 50 K, better than guessing their median and 75% in order). So did an earlier version, whose cases guided its changes. It ran at its own doses, on flat faces, and is fitted to no case, but wasn't built blind to any. Growth counted, self-limited or not, at any temperature that the paper tried, unless one foreign solid stayed favoured. The figures are rev-vdW-DF2's. Its new cases are too few for a pass. Of 6 processes that grew the metal, it grew it in 3, but all of those are just old cases with one more dose. In 6 that grew an oxide or a nitride, it grew no metal, but nothing else either. For 7 precursors, its temperatures of decomposition were a mean 219 K from the published ones (42% of the absolute temperature; +162 K with its sign), or 120 K (23%; +40 K) if their carbon can become graphite, against 85 K for guessing their median. Many of the published ones are only upper bounds, and one is disputed. On the old cases, which are no test of the changes, it grew the metal in 19 of the 24 that did (RPBE in 4, and rev-vdW-DF2 in 2 if every adsorbate crowds every other), and wrongly in 3 of the 11 that didn't. It was off by 78 K (16%; +58 K) in 18 lowest reported temperatures of growth, against 47 K for guessing, and by 267 K (50%; +255 K) in 8 of decomposition, or 126 K (24%; +37 K) with graphite, against 86 K. Temperatures outside 50 to 650 °C count as those ends, and without graphite 9 of the 15 precursors didn't decompose below 650 °C. Most of the processes that grew the metal burn the ligands of Ru, Rh or Ir, and none confirms the model's growth from a chloride, or of a silicide or an aluminide.", "Against the tabulated enthalpies of 26 whole reactions of 12 precursors (halides, carbonyls and RuO₄), for each molecule of precursor, the mean absolute error was 1.57 eV (47% of the mean size) in rev-vdW-DF2, 1.59 (47%) in r²SCAN+rVV10, 1.94 (57%) in optB88-vdW and 1.76 (52%) in RPBE. Every one was too far uphill in every method, so the methods' spread doesn't show this error. VASP repeated three of them in all but RPBE, and was a further 0.05 to 0.36 eV uphill (2% to 13% of the error). In rev-vdW-DF2, 93 differences between them of over 0.3 eV (5.1 on average) were 15% off, and 95% had the right sign. So rev-vdW-DF2 missed our pass mark (0.5 eV and 15%). For 3 that burn two precursors' ligands, the mean absolute error was 5.53 eV (8.9% of the mean size) in rev-vdW-DF2, 4.46 (7.1%) in r²SCAN+rVV10, 5.67 (9.1%) in optB88-vdW and 4.88 (7.8%) in RPBE. So rev-vdW-DF2 missed our pass mark (the same).", "Against 15 barriers of small molecules on Ru, Rh, Ir and NiAl, derived from measurements (three are those of functionals that match molecular beams, one of them RPBE), the mean absolute error was 0.41 eV (46% of the mean size) in rev-vdW-DF2, 0.50 (55%) in r²SCAN+rVV10, 0.35 (39%) in optB88-vdW and 0.16 (18%) in RPBE. On average rev-vdW-DF2 put the 7 from the gas 0.56 eV (77%) too low, the 5 splittings on the surface 0.29 eV (31%) too low and the 3 recombinations 0.28 eV (22%) too high. In rev-vdW-DF2, 29 differences between them of over 0.2 eV (0.87 on average) were 58% off, and 86% had the right sign. So rev-vdW-DF2 missed our pass mark (0.2 eV and 25%, with differences under 50% off and 85% right in sign). RPBE met it. Trends between faces are barely tested. No measured case had a halogen, a precursor or a large ligand, or was on Mo or a silicide.", "Against 9 binding energies of H, O and small molecules on Ru, Rh and Ir, derived from measurements, the mean absolute error was 0.33 eV (29% of the mean size) in rev-vdW-DF2, 0.49 (43%) in r²SCAN+rVV10, 0.33 (29%) in optB88-vdW and 0.29 (25%) in RPBE. In rev-vdW-DF2, all of them were too strong. RPBE's error is mostly that of NH₃ and two alkanes, which it binds too weakly or not at all. In rev-vdW-DF2, 7 differences between them of over 0.2 eV (0.61 on average) were 25% off, and 100% had the right sign. So rev-vdW-DF2 missed our pass mark (0.2 eV and 25%, with differences under 50% off and 85% right in sign). Trends between faces are barely tested. No measured case had a halogen, a precursor or a large ligand, or was on Mo or a compound."], "this_network": {"fragments": 70, "steps": {"with a saddle": 99, "with an estimated top": 1, "dropped, since a fragment of theirs falls apart by itself": 1}, "layers": 12}, "how_steps_are_given": "Each functional's list is the reaction energy and the barrier (electronic, in eV), and log10 of the rate constant per second at 200, 300 and 400 °C. All are for the bare face, and count from reactants that lie apart, so crowding changes them. A rate is the constant times each reactant's coverage, and a landing's is for one site at its dose's pressure. The bonds and the prefactor are rev-vdW-DF2's, and the prefactor goes with the electronic barrier at 300 °C. The lists of fastest steps rank only scissions, chosen transfers and desorption, and not additions or most other reverse steps, which may be faster.", "cycle": {"simulation": "rev-vdW-DF2's at 400 °C", "outcome": "no growth of Rh", "route": "A closed route for one unit of film, which doesn't run at any useful rate. It's pieced together from the commonest steps in any of that simulation's cycles, with a preference for taking up a co-reactant and for ordinary by-products.", "net": {"reaction": "Rh(hfac)(CO)2(g) + CH3CH(CH3)OH(g) → Rh(s) + 1/2 Hhfac(g) + CH3C(CH3)O(g) + CHF3(g) + 1/4 C2H4(g) + 3 CO(g)", "electronic energy, and free energy at 200, 300 and 400 °C with each gas at 1 bar, in eV": {"rev-vdW-DF2": [2.39, -0.78, -1.38, -1.96], "r²SCAN+rVV10": [2.71, -0.46, -1.06, -1.65], "optB88-vdW": [2.34, -0.83, -1.43, -2.02], "RPBE": [1.84, -1.33, -1.93, -2.51]}, "agreement": "The functionals agree on the sign at 300 °C, where they differ by up to 0.87 eV, or 60% of its mean size.", "by_other_methods": {"about": "Enthalpy at 298 K, partly from measurement. The gases and the solid's free atoms are in each method, in Gaussians, with rev-vdW-DF2's vibrations. The atoms condense by their elements' measured enthalpies of sublimation (CRC Handbook, 2000), and a compound forms from its elements in rev-vdW-DF2. It has no spin–orbit coupling, whose lowering of a heavy atom would put deposition further downhill. No rate or simulation uses it. Against the tabulated enthalpies of 12 reductions of gaseous halides and oxides by H₂, the mean absolute error was 0.46 eV (20% of the mean size) in ωB97M-V, 0.55 (23%) in ωB97M(2) and 0.35 (15%) in CCSD(T). So ωB97M-V missed our pass mark (0.5 eV and 15%). On the 26 reactions by which the slabs' methods were checked, the mean absolute error was 0.72 eV (21% of the mean size) in ωB97M-V, 0.85 (25%) in ωB97M(2) and 0.32 (9.4%) in CCSD(T). On the 3 that burn ligands, the mean absolute error was 1.68 eV (2.7% of the mean size) in ωB97M-V, 1.68 (2.7%) in ωB97M(2) and 0.32 (2.1%) in CCSD(T) (on the 1 that gave a value). No scored case had Rh or Ir.", "enthalpy_at_25_°C_eV": {"CCSD(T)": 1.13, "ωB97M-V": 0.81, "ωB97M(2)": 1.35}}}, "doses": [{"dose": "Rh(hfac)(CO)2", "sum": "Rh(hfac)(CO)2(g) → Rh(s) + 1/2 Hhfac(g) + 3/4 CF3* + 3 CO(g) + 3/4 CF*", "steps": [{"step": "Rh(hfac)(CO)2(g) → Rh(hfac)(CO)2*", "rev-vdW-DF2": [-3.38, 0.0, 3.6, 3.6, 3.5], "r²SCAN+rVV10": [-4.25, 0.0, 3.6, 3.6, 3.5], "optB88-vdW": [-3.41, 0.0, 3.6, 3.6, 3.5], "RPBE": [-0.41, 0.0, 1.5, 0.8, 0.3]}, {"step": "Rh(hfac)(CO)2* → Rh(hfac)(CO)* + CO*", "rev-vdW-DF2": [0.09, 0.4, 9.3, 10.0, 10.6], "r²SCAN+rVV10": [0.2, 0.44, 8.9, 9.7, 10.3], "optB88-vdW": [0.09, 0.38, 9.5, 10.2, 10.7], "RPBE": [-0.15, 0.27, 10.7, 11.2, 11.6], "bonds_at_the_saddle": "Rh–C 2.93 Å", "log10_prefactor": 13.5}, {"step": "Rh(hfac)(CO)* → Rh(hfac)* + CO*", "rev-vdW-DF2": [0.26, 0.46, 7.9, 8.7, 9.3], "r²SCAN+rVV10": [0.28, 0.48, 7.7, 8.6, 9.2], "optB88-vdW": [0.31, 0.51, 7.4, 8.3, 8.9], "RPBE": [0.29, 0.56, 6.8, 7.8, 8.5], "bonds_at_the_saddle": "Rh–O 2.78 Å", "log10_prefactor": 12.8}, {"step": "Rh(hfac)* → Rh* + hfac*", "rev-vdW-DF2": [0.09, 0.37, 8.2, 8.9, 9.4], "r²SCAN+rVV10": [0.03, 0.32, 8.7, 9.3, 9.7], "optB88-vdW": [0.15, 0.41, 7.7, 8.5, 9.0], "RPBE": [0.21, 0.54, 6.4, 7.4, 8.1], "bonds_at_the_saddle": "Rh–O 2.72 Å", "log10_prefactor": 12.1}, {"step": "hfac* → CF3C(O)CC(CF3)O* + H*", "times": "1/2", "rev-vdW-DF2": [0.19, 0.84, 6.0, 7.4, 8.3], "r²SCAN+rVV10": [0.27, 0.91, 5.3, 6.8, 7.8], "optB88-vdW": [0.23, 0.94, 5.0, 6.5, 7.6], "RPBE": [-0.14, 0.83, 6.2, 7.5, 8.4], "bonds_at_the_saddle": "C–H 1.66 Å", "log10_prefactor": 14.8}, {"step": "hfac* + H* → Hhfac*", "times": "1/2", "rev-vdW-DF2": [0.07, 0.93, 3.6, 5.3, 6.5], "r²SCAN+rVV10": [0.14, 1.03, 2.5, 4.4, 5.7], "optB88-vdW": [0.06, 0.96, 3.3, 5.0, 6.3], "RPBE": [0.01, 0.93, 3.6, 5.3, 6.5], "bonds_at_the_saddle": "O–H 1.46 Å", "log10_prefactor": 13.4}, {"step": "Hhfac* → Hhfac(g)", "times": "1/2", "rev-vdW-DF2": [1.9, 1.9, -0.7, 2.8, 5.2], "r²SCAN+rVV10": [2.55, 2.55, -7.6, -2.9, 0.3], "optB88-vdW": [1.96, 1.96, -1.3, 2.3, 4.7], "RPBE": [-0.16, 0.0, 13.0, 13.1, 13.1], "log10_prefactor": 19.5}, {"step": "CF3C(O)CC(CF3)O* → CC(CF3)O* + CF3CO*", "times": "1/2", "rev-vdW-DF2": [-0.26, 0.64, 6.4, 7.5, 8.3], "r²SCAN+rVV10": [-0.39, 0.61, 6.8, 7.8, 8.5], "optB88-vdW": [-0.15, 0.74, 5.4, 6.7, 7.6], "RPBE": [-0.13, 0.85, 4.2, 5.6, 6.7], "bonds_at_the_saddle": "C–C 1.95 Å", "log10_prefactor": 13.1}, {"step": "CC(CF3)O* → CF3CO* + C*", "times": "1/2", "rev-vdW-DF2": [-0.1, 0.69, 6.0, 7.2, 8.1], "r²SCAN+rVV10": [-0.23, 0.67, 6.2, 7.4, 8.2], "optB88-vdW": [-0.08, 0.71, 5.8, 7.0, 7.9], "RPBE": [0.02, 0.7, 5.9, 7.1, 8.0], "bonds_at_the_saddle": "C–C 2.03 Å", "log10_prefactor": 13.3}, {"step": "CF3CO* → CF3* + CO*", "rev-vdW-DF2": [-0.88, 1.38, -0.8, 1.7, 3.5], "r²SCAN+rVV10": [-0.92, 1.41, -1.0, 1.5, 3.3], "optB88-vdW": [-0.89, 1.4, -0.9, 1.6, 3.4], "RPBE": [-0.99, 1.37, -0.7, 1.8, 3.6], "bonds_at_the_saddle": "C–C 2.02 Å", "log10_prefactor": 13.9}, {"step": "CF3* → CF2* + F*", "times": "1/4", "rev-vdW-DF2": [-0.09, 0.35, 9.2, 9.8, 10.3], "r²SCAN+rVV10": [-0.21, 0.34, 9.3, 9.9, 10.3], "optB88-vdW": [-0.09, 0.34, 9.3, 9.9, 10.4], "RPBE": [0.11, 0.45, 8.1, 8.9, 9.5], "bonds_at_the_saddle": "C–F 1.94 Å", "log10_prefactor": 12.9}, {"step": "CF2* → CF* + F*", "times": "1/4", "rev-vdW-DF2": [-0.68, 0.38, 9.0, 9.7, 10.2], "r²SCAN+rVV10": [-0.83, 0.38, 9.0, 9.7, 10.2], "optB88-vdW": [-0.67, 0.36, 9.2, 9.8, 10.3], "RPBE": [-0.57, 0.43, 8.5, 9.2, 9.8], "bonds_at_the_saddle": "F–C 1.85 Å", "log10_prefactor": 13.0}, {"step": "CO* → CO(g)", "times": "3", "rev-vdW-DF2": [2.1, 2.1, -5.7, -1.9, 0.7], "r²SCAN+rVV10": [2.3, 2.3, -7.8, -3.7, -0.8], "optB88-vdW": [2.0, 2.0, -4.6, -1.0, 1.5], "RPBE": [1.58, 1.58, -0.2, 2.7, 4.6], "log10_prefactor": 16.6}, {"step": "C* + F* → CF*", "times": "1/2", "rev-vdW-DF2": [-0.44, 1.05, 1.6, 3.5, 4.9], "r²SCAN+rVV10": [-0.21, 1.28, -0.8, 1.5, 3.2], "optB88-vdW": [-0.41, 1.06, 1.5, 3.4, 4.8], "RPBE": [-0.61, 0.95, 2.6, 4.4, 5.6], "bonds_at_the_saddle": "C–F 1.92 Å", "log10_prefactor": 12.8}, {"step": "Rh* → Rh(s)", "reaction_energy_eV": {"rev-vdW-DF2": -1.55, "r²SCAN+rVV10": -1.62, "optB88-vdW": -1.47, "RPBE": -1.36}}]}, {"dose": "CH3CH(CH3)OH", "sum": "CH3CH(CH3)OH(g) + 3/4 CF3* + 3/4 CF* → CH3C(CH3)O(g) + CHF3(g) + 1/4 C2H4(g)", "steps": [{"step": "CH3CH(CH3)OH(g) → CH3CH(CH3)OH*", "rev-vdW-DF2": [-0.83, 0.0, 5.0, 5.0, 4.9], "r²SCAN+rVV10": [-1.03, 0.0, 5.0, 5.0, 4.9], "optB88-vdW": [-0.9, 0.0, 5.0, 5.0, 4.9], "RPBE": [0.06, 0.06, 0.3, 0.6, 0.8]}, {"step": "CH3CH(CH3)OH* → CH3CH(CH3)O* + H*", "rev-vdW-DF2": [-0.29, 0.79, 6.6, 7.7, 8.5], "r²SCAN+rVV10": [-0.42, 0.83, 6.2, 7.4, 8.2], "optB88-vdW": [-0.26, 0.84, 6.2, 7.3, 8.1], "RPBE": [0.01, 0.97, 4.8, 6.2, 7.2], "bonds_at_the_saddle": "O–H 1.54 Å", "log10_prefactor": 14.7}, {"step": "CH3CH(CH3)O* → CH3C(CH3)O* + H*", "rev-vdW-DF2": [-0.1, 0.6, 7.9, 8.8, 9.4], "r²SCAN+rVV10": [-0.17, 0.58, 8.1, 8.9, 9.5], "optB88-vdW": [-0.01, 0.69, 7.0, 8.0, 8.7], "RPBE": [0.15, 0.77, 6.2, 7.3, 8.2], "bonds_at_the_saddle": "C–H 1.54 Å", "log10_prefactor": 14.1}, {"step": "CH3C(CH3)O* → CH3C(CH3)O(g)", "rev-vdW-DF2": [0.91, 0.91, 9.1, 10.7, 11.8], "r²SCAN+rVV10": [1.21, 1.21, 5.9, 8.1, 9.6], "optB88-vdW": [0.93, 0.93, 8.9, 10.6, 11.7], "RPBE": [-0.37, 0.0, 13.0, 13.1, 13.1], "log10_prefactor": 18.7}, {"step": "CF* → C* + F*", "times": "1/2", "rev-vdW-DF2": [0.44, 1.49, -2.4, 0.3, 2.2], "r²SCAN+rVV10": [0.21, 1.49, -2.4, 0.3, 2.2], "optB88-vdW": [0.41, 1.47, -2.2, 0.5, 2.4], "RPBE": [0.61, 1.56, -3.2, -0.3, 1.7], "bonds_at_the_saddle": "C–F 1.92 Å", "log10_prefactor": 13.4}, {"step": "CF* + F* → CF2*", "times": "1/4", "rev-vdW-DF2": [0.68, 1.06, 1.3, 3.3, 4.7], "r²SCAN+rVV10": [0.83, 1.22, -0.3, 2.0, 3.5], "optB88-vdW": [0.67, 1.03, 1.6, 3.6, 4.9], "RPBE": [0.57, 1.0, 2.0, 3.9, 5.2], "bonds_at_the_saddle": "F–C 1.85 Å", "log10_prefactor": 12.7}, {"step": "CF2* + F* → CF3*", "times": "1/4", "rev-vdW-DF2": [0.09, 0.44, 7.7, 8.6, 9.2], "r²SCAN+rVV10": [0.21, 0.55, 6.6, 7.6, 8.4], "optB88-vdW": [0.09, 0.42, 7.9, 8.8, 9.3], "RPBE": [-0.11, 0.34, 8.8, 9.5, 9.9], "bonds_at_the_saddle": "C–F 1.94 Å", "log10_prefactor": 12.5}, {"step": "CF3* + H* → CHF3*", "rev-vdW-DF2": [0.27, 1.19, 0.6, 2.8, 4.4], "r²SCAN+rVV10": [0.47, 1.3, -0.6, 1.8, 3.6], "optB88-vdW": [0.22, 1.21, 0.4, 2.7, 4.3], "RPBE": [-0.14, 1.11, 1.4, 3.5, 5.0], "bonds_at_the_saddle": "C–H 1.40 Å", "log10_prefactor": 13.3}, {"step": "CHF3* → CHF3(g)", "rev-vdW-DF2": [0.18, 0.18, 13.0, 13.1, 13.1], "r²SCAN+rVV10": [0.28, 0.28, 12.3, 12.6, 12.8], "optB88-vdW": [0.25, 0.25, 12.6, 12.8, 13.0], "RPBE": [-0.1, 0.0, 13.0, 13.1, 13.1], "log10_prefactor": 14.7}, {"step": "C* + H* → CH*", "times": "1/2", "rev-vdW-DF2": [-0.28, 0.74, 5.5, 6.9, 7.8], "r²SCAN+rVV10": [-0.17, 0.82, 4.7, 6.2, 7.3], "optB88-vdW": [-0.35, 0.74, 5.5, 6.9, 7.9], "RPBE": [-0.37, 0.73, 5.6, 7.0, 8.0], "bonds_at_the_saddle": "C–H 1.61 Å", "log10_prefactor": 13.4}, {"step": "CH* + H* → CH2*", "times": "1/2", "rev-vdW-DF2": [0.59, 0.64, 6.3, 7.5, 8.4], "r²SCAN+rVV10": [0.65, 0.69, 5.7, 7.1, 8.0], "optB88-vdW": [0.56, 0.64, 6.3, 7.6, 8.4], "RPBE": [0.55, 0.62, 6.6, 7.8, 8.6], "bonds_at_the_saddle": "C–H 1.44 Å", "log10_prefactor": 13.2}, {"step": "2 CH2* → C2H4*", "times": "1/4", "rev-vdW-DF2": [-0.23, 1.0, 1.3, 3.4, 4.8], "r²SCAN+rVV10": [-0.11, 1.14, -0.3, 2.1, 3.8], "optB88-vdW": [-0.42, 0.9, 2.3, 4.2, 5.6], "RPBE": [-0.47, 0.92, 2.1, 4.0, 5.4], "bonds_at_the_saddle": "C–C 1.97 Å", "log10_prefactor": 12.2}, {"step": "C2H4* → C2H4(g)", "times": "1/4", "rev-vdW-DF2": [1.26, 1.26, 3.3, 5.4, 6.9], "r²SCAN+rVV10": [1.49, 1.49, 0.7, 3.3, 5.1], "optB88-vdW": [1.23, 1.23, 3.6, 5.7, 7.2], "RPBE": [0.51, 0.51, 11.2, 12.0, 12.5], "log10_prefactor": 16.5}]}]}, "competing_reactions": {"fastest_steps_of_each_reactant_and_ligand": {"Rh(hfac)(CO)2*": [{"step": "Rh(hfac)(CO)2* → Rh(hfac)(CO)* + CO*", "values": "as above"}, {"step": "Rh(hfac)(CO)2* → Rh(CO)2* + hfac*", "rev-vdW-DF2": [0.13, 0.87, 3.9, 5.5, 6.6], "r²SCAN+rVV10": [0.09, 0.89, 3.7, 5.3, 6.4], "optB88-vdW": [0.23, 0.9, 3.6, 5.2, 6.4], "RPBE": [0.11, 0.88, 3.8, 5.4, 6.5], "bonds_at_the_saddle": "Rh–O 2.37 Å", "log10_prefactor": 13.1}, {"step": "Rh(hfac)(CO)2* → Rh(CF3C(O)CC(CF3)O)(CO)2* + H*", "rev-vdW-DF2": [0.29, 1.36, 0.4, 2.7, 4.3], "r²SCAN+rVV10": [0.29, 1.48, -0.8, 1.7, 3.5], "optB88-vdW": [0.41, 1.49, -0.9, 1.6, 3.4], "RPBE": [0.26, 1.28, 1.3, 3.4, 5.0], "bonds_at_the_saddle": "C–H 1.58 Å", "log10_prefactor": 14.7}, {"step": "Rh(hfac)(CO)2* → Rh(hfac)(CO)2(g)", "rev-vdW-DF2": [3.38, 3.38, -16.6, -10.3, -5.9], "r²SCAN+rVV10": [4.25, 4.25, -25.9, -17.9, -12.4], "optB88-vdW": [3.41, 3.41, -16.9, -10.5, -6.1], "RPBE": [0.41, 0.41, 13.0, 13.1, 13.1], "log10_prefactor": 19.5}], "CH3CH(CH3)OH*": [{"step": "CH3CH(CH3)OH* → CH3CH(CH3)OH(g)", "rev-vdW-DF2": [0.83, 0.83, 8.3, 9.7, 10.6], "r²SCAN+rVV10": [1.03, 1.03, 6.1, 7.9, 9.1], "optB88-vdW": [0.9, 0.9, 7.6, 9.1, 10.1], "RPBE": [-0.06, 0.0, 13.0, 13.1, 13.1], "log10_prefactor": 17.0}, {"step": "CH3CH(CH3)OH* → CH3CH(CH3)O* + H*", "values": "as above"}, {"step": "CH3CH(CH3)OH* → CH3CH(CH2)OH* + H*", "rev-vdW-DF2": [0.0, 0.68, 6.4, 7.4, 8.1], "r²SCAN+rVV10": [-0.11, 0.63, 6.9, 7.8, 8.5], "optB88-vdW": [0.08, 0.78, 5.2, 6.4, 7.3], "RPBE": [0.27, 0.92, 3.8, 5.2, 6.3], "bonds_at_the_saddle": "C–H 1.49 Å", "log10_prefactor": 13.3}], "CO*": [{"step": "CO* → CO(g)", "values": "as above"}, {"step": "CO* → C* + O*", "rev-vdW-DF2": [0.96, 2.8, -16.9, -11.8, -8.2], "r²SCAN+rVV10": [0.79, 2.83, -17.2, -12.1, -8.4], "optB88-vdW": [1.0, 2.84, -17.4, -12.2, -8.5], "RPBE": [1.24, 3.04, -19.5, -13.9, -10.0], "bonds_at_the_saddle": "C–O 1.86 Å", "log10_prefactor": 12.8}], "hfac*": [{"step": "hfac* → CHC(CF3)O* + CF3CO*", "rev-vdW-DF2": [-0.02, 0.72, 6.4, 7.7, 8.6], "r²SCAN+rVV10": [-0.02, 0.78, 5.7, 7.1, 8.1], "optB88-vdW": [0.06, 0.77, 5.8, 7.2, 8.2], "RPBE": [-0.26, 0.6, 7.7, 8.8, 9.5], "bonds_at_the_saddle": "C–C 1.93 Å", "log10_prefactor": 14.0}, {"step": "hfac* → CF3C(O)CC(CF3)O* + H*", "values": "as above"}]}, "the_precursor_alone": {"about": "One dose and purge of the precursor on the clean face at 400 °C, in rev-vdW-DF2's simulation.", "gases_given_off_less_taken_up_per_nm2": {"CO(g)": 10, "Rh(hfac)(CO)2(g)": -3.1, "CF3CHO(g)": 2.0, "HF(g)": 0.38, "H2(g)": 0.37}, "left_on_each_nm2": {"CF*": 5.8, "F*": 2.0, "CF3*": 1.5}, "one_of_its_routes": "Rh(hfac)(CO)2(g) → Rh(s) + CF3CHO(g) + 1/2 CF3* + 3 CO(g) + 3/2 CF*", "steps": [{"step": "Rh(hfac)(CO)2(g) → Rh(hfac)(CO)2*", "values": "as above"}, {"step": "Rh(hfac)(CO)2* → Rh(hfac)(CO)* + CO*", "values": "as above"}, {"step": "Rh(hfac)(CO)* → Rh(CO)* + hfac*", "rev-vdW-DF2": [0.21, 5.8, 7.0, 7.9], "r²SCAN+rVV10": [0.14, 0.6, 6.5, 7.6, 8.3], "optB88-vdW": [0.28, 0.72, 5.1, 6.4, 7.4], "RPBE": [0.25, 0.81, 4.2, 5.7, 6.7], "bonds_at_the_saddle": "Rh–O 2.77 Å", "log10_prefactor": 12.8}, {"step": "hfac* → CF3C(O)CC(CF3)O* + H*", "values": "as above"}, {"step": "CF3C(O)CC(CF3)O* → CC(CF3)O* + CF3CO*", "values": "as above"}, {"step": "CC(CF3)O* → CF3CO* + C*", "values": "as above"}, {"step": "CF3CO* + H* → CF3CHO*", "rev-vdW-DF2": [0.45, 0.7, 4.9, 6.3, 7.2], "r²SCAN+rVV10": [0.49, 0.74, 4.5, 5.9, 6.9], "optB88-vdW": [0.36, 0.69, 5.0, 6.3, 7.3], "RPBE": [0.43, 0.67, 5.2, 6.5, 7.4], "bonds_at_the_saddle": "C–H 1.38 Å", "log10_prefactor": 12.4}, {"step": "CF3CHO* → CF3CHO(g)", "rev-vdW-DF2": [1.24, 1.24, 5.6, 7.7, 9.2], "r²SCAN+rVV10": [1.63, 1.63, 1.5, 4.4, 6.4], "optB88-vdW": [1.29, 1.29, 5.1, 7.4, 8.9], "RPBE": [0.15, 0.15, 13.0, 13.1, 13.1], "log10_prefactor": 18.7}, {"step": "CF3CO* → CF3* + CO*", "values": "as above"}, {"step": "CF3* → CF2* + F*", "times": "1/2", "values": "as above"}, {"step": "Rh(CO)* → Rh* + CO*", "rev-vdW-DF2": [0.14, 0.35, 9.2, 9.9, 10.3], "r²SCAN+rVV10": [0.17, 0.31, 9.6, 10.2, 10.6], "optB88-vdW": [0.18, 0.34, 9.3, 9.9, 10.4], "RPBE": [0.25, 0.42, 8.5, 9.3, 9.8], "bonds_at_the_saddle": "Rh–C 2.54 Å", "log10_prefactor": 12.9}, {"step": "CF2* → CF* + F*", "times": "1/2", "values": "as above"}, {"step": "CO* → CO(g)", "times": "3", "values": "as above"}, {"step": "C* + F* → CF*", "values": "as above"}, {"step": "Rh* → Rh(s)", "values": "as above"}]}, "by_thermodynamics": {"about": "Each reactant's most favourable overall reaction by itself or with the film, whatever its rate, among the calculated solids and this network's gases, by rev-vdW-DF2's free energy at 300 °C.", "Rh(hfac)(CO)2": {"reaction": "Rh(hfac)(CO)2(g) → RhF3(s) + 4 C(s) + CHF3(g) + 2 CO2(g)", "electronic energy, and free energy at 200, 300 and 400 °C with each gas at 1 bar, in eV": {"rev-vdW-DF2": [-2.44, -3.49, -3.69, -3.89], "r²SCAN+rVV10": [-2.92, -3.97, -4.17, -4.37], "optB88-vdW": [-2.77, -3.82, -4.02, -4.22], "RPBE": [-1.55, -2.6, -2.8, -3.0]}, "agreement": "The functionals agree on the sign at 300 °C, where they differ by up to 1.37 eV, or 37% of its mean size."}, "CH3CH(CH3)OH": {"reaction": "CH3CH(CH3)OH(g) → 1/2 C(s) + 1/2 CO2(g) + 2 CH4(g)", "electronic energy, and free energy at 200, 300 and 400 °C with each gas at 1 bar, in eV": {"rev-vdW-DF2": [-0.65, -1.7, -1.89, -2.07], "r²SCAN+rVV10": [-0.63, -1.68, -1.87, -2.05], "optB88-vdW": [-0.7, -1.75, -1.94, -2.12], "RPBE": [-0.94, -1.99, -2.18, -2.36]}, "agreement": "The functionals agree on the sign at 300 °C, where they differ by up to 0.31 eV, or 16% of its mean size."}}, "decomposition_in_the_gas": {"method": "Single points in Gaussian bases in our DFT code, on PBE0-D3(BJ) structures, for the single steps that a search with the learned potential OrbMol-v2 found likeliest. Saddles have transition-state theory's rates, and bonds that break without one a ceiling, from rejoining at every collision. The rates are for 10 Pa of the vapour in 100 Pa of N2, and are forward ones alone, so less is lost where the products rejoin. Surfaces, chains and routes of several steps aren't counted, and can be far faster. Against 5 measured rates of silanes' and aluminium alkyls' eliminations at high pressure, the rates were off by a mean factor of 18.1 in ωB97M-V, 19.8 in PBE0-D3(BJ) and 86.0 in r²SCAN-D4. As free-energy barriers, in ωB97M-V, 8 differences between them of over 0.2 eV (0.68 on average) were 29% off, and 100% had the right sign. So ωB97M-V missed our pass mark (tenfold, with differences under 50% off and 85% right in sign). No transition metal's rate was checked, nor the slowing at low pressure. These rates aren't in the simulation.", "Rh(hfac)(CO)2": {"fastest_at_400_°C": "Rh(hfac)(CO)2 → Rh(hfac)(CO) + CO", "log10 of a ceiling on the calculated channels' forward rate per second at 200, 300 and 400 °C": {"ωB97M-V": [-3.6, 0.2, 2.9], "PBE0-D3(BJ)": [-6.6, -2.2, 0.8], "r²SCAN-D4": [-8.3, -3.6, -0.4], "ωB97M(2)": [-6.4, -2.1, 1.0], "CCSD(T)": [-5.9, -1.6, 1.3]}}, "CH3CH(CH3)OH": {"fastest_at_400_°C": "CH3CH(CH3)OH → CH3CHCH2 + H2O", "log10 of the calculated channels' forward rate per second at 200, 300 and 400 °C": {"ωB97M-V": [-16.1, -10.9, -7.3], "PBE0-D3(BJ)": [-15.7, -10.5, -6.9], "r²SCAN-D4": [-14.0, -9.2, -5.6], "ωB97M(2)": [-16.6, -11.3, -7.6], "CCSD(T)": [-16.9, -11.6, -7.8]}}}}, "simulated_growth": {"about": "Simulated every 25 °C. Growth is the metal's atoms a nm² in the last cycle, and counts from 0.15. It's unlimited, as in chemical vapour deposition, if it's over 30 or if a dose of the precursor by itself still deposits over a quarter as much after 200 to 1,900 s of it, on the shared steps, which lack any traps or routes that this cycle's add. That deposit may then still be changing, by tenfold or more. What one reactant deposits otherwise is named at about that share, and etching is a net loss of the metal. Such rates assume an endless supply of gas. Self-limited growth needn't be saturated, since the cycle may clear the residues that stop a reactant by itself. A window is where growth is self-limited, the metal's share of the deposit is within 9 at.% of the film's, the precursor doesn't go on depositing with its residues, and no foreign solid is named. One is named only if it's favoured at the end of every dose (in unlimited growth, of the precursor's), among the elements and the incomplete set of compounds, nearly all binary, that were calculated. The face also has to hold over one atom a nm² of each of its foreign elements, even if only in whole ligands, so a solid may be favoured within a window too. Of several, the one that gains most for each of its atoms is named, though another may be more stable. All four functionals put every checked deposition from a halide, a carbonyl or RuO4 too far uphill, by about half of its enthalpy's mean size, so a lack of growth, or etching, may be false even where they agree.", "doubt": "The precursor's carbon has no sink in the model's main runs, so any that stays shuts the face, and limits the growth by assumption. A lack of deposition by the precursor alone, or a window's upper end, is therefore no sign that it's stable. In the other limit, if its carbon can also become graphite with no barrier, which may be too easy, the precursor alone still stops up to 650 °C in rev-vdW-DF2. Other residues, or fragments that don't reach bare C, can still shut the face, so that is no sign of stability either.", "rev-vdW-DF2": {"outcomes": {"50 to 225 °C": "no growth of Rh, with solid C favoured", "250 to 350 °C": "no growth of Rh, with solid RhF3 favoured", "375 to 450 °C": "no growth of Rh", "475 to 650 °C": "no growth of Rh, with solid C favoured"}, "°C": [100, 150, 200, 250, 300, 350, 400], "Rh in a cycle": [0, 0, 0, 0, 0, 0, 0], "Rh from the precursor alone, with no sink for its carbon": [0, 0, 0, 0, 0, 0, 0], "Rh from the precursor alone, if its residues can form solids, and its carbon graphite, with no barrier": [0, 0, 0, 0, 0, 0, 0], "still_changing_in_the_last_cycle": "450 to 475 °C", "C left in broken ligands by its first dose": [6.3, 7.3, 10, 12, 7.9, 7.4, 7.3], "at_400_°C_where_the_cycles_give_no_growth": {"left_on_each_nm2": {"CF*": 6.2, "F*": 2.2, "CF3*": 1.1}, "most_limiting_step": "The face is still slowly filling with C, of which the doses remove less than they bring."}}, "r²SCAN+rVV10": {"outcomes": {"50 to 250 °C": "no growth of Rh, with solid C favoured", "275 to 425 °C": "no growth of Rh, with solid RhF3 favoured", "450 to 650 °C": "no growth of Rh, with solid C favoured"}, "°C": [100, 150, 200, 250, 300, 350, 400], "Rh in a cycle": [0, 0.01, 0, 0, 0, 0, 0], "Rh from the precursor alone, with no sink for its carbon": [0.015, 0.0063, 0, 0, 0, 0, 0], "Rh from the precursor alone, if its residues can form solids, and its carbon graphite, with no barrier": [0.026, 0.0074, 0, 0, 0, 0, 0], "still_changing_in_the_last_cycle": "450 °C", "C left in broken ligands by its first dose": [6.9, 7.1, 8.1, 12, 12, 7.8, 7.6], "at_400_°C_where_the_cycles_give_no_growth": {"left_on_each_nm2": {"CF*": 6.7, "F*": 2.2, "CF3*": 0.94}, "most_limiting_step": "The face is still slowly filling with C, of which the doses remove less than they bring."}}, "optB88-vdW": {"outcomes": {"50 to 175 °C": "no growth of Rh, with solid C favoured", "200 to 450 °C": "no growth of Rh, with solid RhF3 favoured", "475 to 650 °C": "no growth of Rh, with solid C favoured"}, "°C": [100, 150, 200, 250, 300, 350, 400], "Rh in a cycle": [0.0059, 0, 0, 0, 0, 0, 0], "Rh from the precursor alone, with no sink for its carbon": [0, 0, 0, 0, 0, 0, 0], "Rh from the precursor alone, if its residues can form solids, and its carbon graphite, with no barrier": [0.0059, 0, 0, 0, 0, 0, 0], "still_changing_in_the_last_cycle": "475 to 500 °C", "C left in broken ligands by its first dose": [6.5, 8.0, 11, 11, 7.4, 7.2, 7.1], "at_400_°C_where_the_cycles_give_no_growth": {"left_on_each_nm2": {"CF*": 5.7, "F*": 2.1, "CF3*": 1.4}, "most_limiting_step": "The face is still slowly filling with C, of which the doses remove less than they bring."}}, "RPBE": {"outcomes": {"50 to 125 °C": "no growth of Rh, with solid C favoured", "150 to 575 °C": "no growth of Rh", "600 to 650 °C": "no growth of Rh, with solid C favoured"}, "°C": [100, 150, 200, 250, 300, 350, 400], "Rh in a cycle": [0, 0, 0, 0, 0, 0, 0], "Rh from the precursor alone, with no sink for its carbon": [0, 0, 0, 0, 0, 0, 0], "Rh from the precursor alone, if its residues can form solids, and its carbon graphite, with no barrier": [0, 0, 0, 0, 0, 0, 0], "C left in broken ligands by its first dose": [0.51, 0.56, 0.65, 1.6, 1.7, 1.5, 1.4], "at_400_°C_where_the_cycles_give_no_growth": {"left_on_each_nm2": {"CF*": 3.8, "F*": 2.5}, "most_limiting_step": "The face is still slowly filling with C and F, of which the doses remove less than they bring."}}, "rev-vdW-DF2, if every adsorbate crowds every other": {"50 to 200 °C": "no growth of Rh, with solid C favoured", "225 to 425 °C": "no growth of Rh, with solid RhF3 favoured", "450 to 550 °C": "no growth of Rh", "575 to 650 °C": "no growth of Rh, with solid C favoured"}}, "one_simulated_cycle": {"about": "Cycle 100 of rev-vdW-DF2's simulation at 400 °C, on each nm². Only the largest amounts are given.", "doses": [{"dose": "Rh(hfac)(CO)2", "gases_given_off_less_taken_up": {}, "left_after_its_purge": {"CF*": 6.2, "F*": 2.2, "CF3*": 1.1}}, {"dose": "CH3CH(CH3)OH", "gases_given_off_less_taken_up": {"HF(g)": 0.0064}, "left_after_its_purge": {"CF*": 6.2, "F*": 2.2, "CF3*": 1.1}}]}, "simulated_window_up_to_400_°C": {"rev-vdW-DF2": "none", "r²SCAN+rVV10": "none", "optB88-vdW": "none", "RPBE": "none", "agreement": "No functional has one.", "rev-vdW-DF2, if every adsorbate crowds every other": "none"}}